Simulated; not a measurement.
{"material": "amorphous InLaO₃ on GaN", "family": "amorphous insulators on GaN and silicon carbide", "design": {"channel": "GaN", "host": "La", "guest": "In", "share": 0.5, "nitrogen": 0}, "what": "band alignment of amorphous InLaO₃ on GaN(0001)", "method": "The line-up is the mean of 10 stacks in r²SCAN, and the insulator's edges are the median of 6 vibrating cells in dielectric-dependent PBE0. All were quenched with the learned potential PET-MAD. The channel's edges are HSE06's, with spin–orbit coupling. The code is our DFT code, but for the channel's lattice and spin–orbit shift and the permittivity, which are VASP's. The interfaces are abrupt, with no interlayer. A stack has a gap if r²SCAN gives it over 0.3 eV at its one k-point. The others are averaged in, and the barriers are unsound if they are the majority. The optical permittivity is from r²SCAN in VASP.", "check_against_measurements": {"summary": "Barriers for holes were compared with 18 photoemission values from three groups, mostly of simple oxides on GaN. A change of insulator within one group's values was 0.63 eV off, against 1.03 eV for predicting no change, but among the metal oxides alone it was hardly better than predicting no change. Barriers for electrons failed the same check (1.6 eV off, no better than no change), and oxynitrides, the interface's own dipole and the other properties are unchecked.", "properties": {"barrier for holes": {"bar": "missed, with an error in a change of 0.63 eV, where 0.5 was allowed and predicting no change gives 1.03", "least_change_taken_as_resolved": "0.65 eV"}}, "failed": {"barrier for electrons": "an error in a change of 1.63 eV, against a bar of 0.50 and 1.60 for predicting no change"}}, "known_limit": "Against 12 measured cases on GaN and SiC, ten of this method's conduction edges were within about 0.8 eV, as often high as low. MgO's was about 3 eV too low, and that of an oxide of Al and Ti 1.5 eV too high. So a change in the barrier for electrons between insulators was no better than predicting none.", "caveats": ["By our own rule, a cell is partly crystallised if its cations' strongest Bragg peak is over half a perfect crystal's. Glassy ones have 0.15 to 0.4 of it, and some lie between.", "The hybrid's gaps of these glasses can miss those of real films by about 2 eV either way. Silica's is 9.9 eV against a measured 8.9 (Afanas'ev and Stesmans, 2000), and MgO's barriers on GaN are 2.3 eV for holes and 0.1 for electrons, against a measured 1.2 and 2.8 (Supardan and colleagues, 2019)."], "against_photoemission": "This very pair wasn't compared. In the check's La₂O₃ on GaN, the barrier for holes is 0.97 eV below one group's measured value. This design may miss by another amount.", "percent_of_stacks_with_a_gap": 100.0, "channel_gap_ev": 3.154, "values": {"electron_barrier_ev": -0.147, "hole_barrier_ev": 0.825, "insulator_gap_ev": 3.832, "density_g_cm3": 6.37, "optical_permittivity": 4.202}, "standard_errors_of_sampling": {"electron_barrier_ev": 0.105, "hole_barrier_ev": 0.099, "insulator_gap_ev": 0.044, "density_g_cm3": 0.045, "optical_permittivity": 0.027}, "partly_crystallised_but_counted_with_the_rest": {"stacks": "0 of 10", "cells_of_the_glass": "0 of 6"}, "definitions": "The barrier for holes is the channel's valence edge less the insulator's, and that for electrons is the insulator's conduction edge less the channel's. By our own rule, the glass's valence edge passes over one filled level for every 20 anions, which in oxides usually puts it 0.2 to 0.7 eV under the highest, and with nitrogen can put it further. Its conduction edge passes over up to as many empty levels that are spread over fewer than ten atoms.", "run_times": ["r²SCAN and HSE06 on the channel's crystal in our DFT code (4 atoms): 11 s on 16 vCPUs (Intel Xeon).", "melt, quench and vibrations of the glass with PET-MAD, 6 runs (100 atoms): 862 to 1,964 s each on 4 vCPUs (AMD EPYC, Intel Xeon).", "r²SCAN relaxation of the glass in our DFT code, 6 runs (100 atoms): 172 to 938 s each on 16 vCPUs (AMD EPYC, Intel Xeon).", "levels of the glass in our DFT code, once with HSE06 and twice with dielectric-dependent PBE0, 6 runs (100 atoms): 306 to 519 s each on 16 vCPUs (AMD EPYC, Intel Xeon).", "melt and quench of the insulator on the channel with PET-MAD, 10 runs (282 atoms): 583 to 1,349 s each on 16 vCPUs (AMD EPYC, Intel Xeon).", "r²SCAN relaxation of the stack in our DFT code, 10 runs (372 atoms): 438 to 1,055 s each on 16 vCPUs (AMD EPYC, Intel Xeon)."]}